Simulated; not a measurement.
{"formula": "AlPoBr", "space_group": "P2_1/c", "property": "Bader charges", "method": {"name": "r²SCAN+rVV10, with Bader's analysis of the density", "program": "our DFT code", "known_error": "In our tests on over 100 crystals, our DFT code's and VASP's mean charges of an element differed by 0.01 e in the median, and by about 0.3 e at most, in perchlorates, where our DFT code's match a calculation with all the electrons."}, "notes": ["A Bader charge is not an oxidation state: in a salt it's usually smaller, and in an alloy it also counts how the atoms share the space.", "Our own script averages the atoms' charges, and gives any maximum of the density on a bond between two like atoms of a non-metal or metalloid to those atoms.", "The values leave out spin–orbit coupling.", "The remaining notes are on the crystal's structure and ground state.", "Rough estimates, from structures that learned potentials relaxed, put some other structures of this formula higher, and DFT didn't calculate them.", "Nearly all the compounds of Po from which the hull is built are copies of like elements' compounds, so a missing competing phase is likelier than usual.", "Without spin–orbit coupling, the gap in r²SCAN+rVV10 of a compound of Pb, Bi or Po can be far wider than the real one, as it is in PbTe and Bi₂Te₃.", "With spin–orbit coupling a gap in r²SCAN+rVV10 is usually too narrow, so it needn't be nearer the real one than the gap without."], "structure": {"cell": {"a": 7.622, "b": 7.354, "c": 8.114, "beta": 117.25}, "sites": [["Al", "4e", 0.0502, 0.1973, 0.4092], ["Po", "4e", 0.1928, 0.6492, 0.9258], ["Br", "4e", 0.328, 0.1337, 0.0868]], "relaxed_in": "r²SCAN+rVV10", "starting_structure": "a guess, made by putting other elements into another crystal's structure, with its cell estimated from like compounds, by learned potentials and a fit to DFT's volumes"}, "values": {"mean_charges_e": {"Al": 1.95, "Po": -1.14, "Br": -0.81}, "mean_basin_volumes_Å3": {"Al": 9.0, "Po": 49.9, "Br": 42.2}}, "ground_state": {"method": "r²SCAN+rVV10", "program": "our DFT code", "energy_above_hull_meV_per_atom": 0, "magnetic_order": "none"}, "run_times": {"this_property": ["Our DFT code, r²SCAN+rVV10 single point with Bader charges (12 atoms, 5×5×5 k-mesh): 27 s on 16 vCPUs (Intel Xeon)."]}}